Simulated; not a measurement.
{"formula": "Mg2GaSbN4", "space_group": "Pmn2_1", "property": "self-trapping of a carrier as a small polaron", "of": {"carrier": "electron"}, "method": {"name": "r²SCAN supercell at one k-point, searched from several distortions in PBEsol, with the carrier's self-interaction avoided by taking its energy from an orbital of the distorted, neutral cell and its forces from a run with a twentieth of it", "program": "VASP 6.6.1, with our DFT code for the permittivities", "known_error": "In 34 cases in oxides and halides, of which only three were free holes, it agreed with measurement on whether a carrier traps itself."}, "notes": ["A starting distortion around a single atom was calculated for Sb and Ga, and for no other element.", "Only a few of the crystal's bonds and sites were distorted, so a trap elsewhere isn't ruled out.", "The values leave out spin–orbit coupling.", "The remaining notes are on the crystal's structure and ground state.", "The gap in r²SCAN is typically 20 to 30% too narrow, by our tests."], "structure": {"cell": {"a": 6.55, "b": 5.872, "c": 5.34}, "sites": [["Mg", "4b", 0.2497, 0.1658, 0], ["Ga", "2a", 0, 0.3377, 0.4949], ["Sb", "2a", 0, 0.6579, 0.9945], ["N", "2a", 0, 0.3436, 0.1298], ["N", "2a", 0, 0.6499, 0.6212], ["N", "4b", 0.2482, 0.1757, 0.6063]], "relaxed_in": "r²SCAN", "starting_structure": "a calculated one from the Alexandria database"}, "values": {"trapping_energy_eV": 0.0}, "ground_state": {"method": "r²SCAN", "program": "our DFT code", "energy_above_hull_meV_per_atom": 3, "magnetic_order": "none"}, "notes_on_the_results": {"notes": ["The supercell has 64 atoms, and its images lie 10.3 Å apart. In that cell, at one mean-value k-point, away from Γ, VASP relaxed two starting distortions with PBEsol, in which none bound the electron, and then the likeliest of them with r²SCAN. In r²SCAN, at that k-point, the undistorted cell's lowest empty orbital is 68% on N, 18% on Sb and 12% on Ga, counting only what lies within spheres about the atoms, which would miss much of it if it is s-like.", "No self-trapped electron was found. From the likeliest starting structure it spread too far to count as localised in both functionals, even when the forces that it exerts on the atoms were artificially increased. So the trapping energy is given as 0. A large polaron, wider than the cell, isn't ruled out."]}, "run_times": {"this_property": ["Our DFT code, r²SCAN single point (16 atoms, 48 k-points): 5 s on 4 vCPUs (AMD EPYC 9R45).", "Our DFT code, r²SCAN DFPT Γ-point phonons, permittivity and Born charges with their ground state (16 atoms, 72 k-points, 336-point k-mesh for the density and further k-points of its own for the field's response): 1.8 min on 16 vCPUs (AMD EPYC).", "pydefect, finite-size charge corrections: 2 s on 4 vCPUs (Intel Xeon)."]}}